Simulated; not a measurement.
{"material": "amorphous InGaZnO₄", "defect": "Te in place of In", "method": "These results are calculated by density functional theory, in the hybrid HSE06 unless a key names another functional. The film is modelled by 6 periodic cells, with no surface, which were chosen from 8 for a low energy and a wide gap. First the learned potential PET-MAD-S 1.6 quenched them from the melt at about 60 K/ps, with springs to keep hot anions from pairing. r²SCAN then aged each by keeping whichever of over 100 local disturbances lowered it, and r²SCAN+rVV10 relaxed it to zero stress. Plain r²SCAN then relaxed its atoms once more. Each site is a random In atom of a cell. The film only relaxes about the defect, and isn't melted or annealed with it, so an impurity that was there during growth may be bonded otherwise. Our plane-wave PAW DFT code relaxed each charge at fixed volume and spin, first in r²SCAN (500 eV) from distorted starts and from the neighbouring charges' structures, and then in HSE06 (450 eV) from the best of those, at the k-point (¼, ¼, ¼), with Γ too for the band edges. Spin–orbit coupling and zero-point motion are left out. Charged cells have Kumagai and Oba's correction, and vertical levels that of Gake et al., both in our own code, with the film's dielectric constants from perturbation theory in r²SCAN, at Γ in one to three of its cells.", "known_error": "In our tests, mostly on vacancies, H and main-group guests in oxides and nitrides, a site's thermodynamic level in HSE06 moved by 0.05 eV in VASP at the same structures (root mean square), by 0.2 in a cell four times as large, and by 0.2 with 60% more starts, which moved a mean of six sites by 0.1. Most hardly moved, and a few by 1 eV or more. Those starts moved HSE06's vertical levels by 0.4 eV, and formation energies in both HSE06 and r²SCAN by 0.2, apart from two sites in Si₃N₄. Where we compared them, HSE06's gaps of such cells lay from about 1.5 eV under measured ones (SiO₂ and AlN) to about 1 over (Nb₂O₅), so whether a level near an edge is in a real film's gap isn't settled.", "check_against_measurements": "In HSE06, eleven vertical levels in amorphous oxides were 0.9 eV from measured absorption, photoemission and detrapping energies (root mean square), which misses our bar of 0.6, though an absorption also has the attraction that these leave out. The error in a change was 1.2 eV, against 2.1 for predicting none. HSE06's thermodynamic levels in two silicate glasses failed against redox potentials in melts: under 80% of pairs were in order, and changes were worse than predicting none. A melt compensates each charge and these cells don't, and the errors follow the defect's charge, by about 1 eV for each unit.", "definitions": "A level is the Fermi level at which two relaxed charges are equal in energy, whatever barrier lies between them. A vertical level keeps the atoms of its first charge, and has no attraction between electron and hole. Each method's edges are its own highest filled and lowest empty levels of the same cell with nothing added. They can be tail states, and they and the film's own traps can lie on the miscoordinated atoms that a fast quench leaves. U is the level at which a charge gains an electron less that at which it loses one. It is given only at sites where every carrier is on or beside the defect, and the spin on the Te changes in both steps with no bond between anions made or broken, so its mean needn't be the difference of the mean levels. A carrier counts as spread if under about half of it lies in a sphere of 15 atoms' volume. So small a cell can't hold a shallow, hydrogen-like state. A state with no unpaired electron is spin-restricted. Each method has its own state of each charge, which is the lowest that it found, except that one with a spread carrier has to be 0.7 eV lower to count, and one with a carrier trapped elsewhere 0.5 eV. Charges that weren't tried can be lower, as the film itself can trap further carriers. A bond is any contact within 0.45 Å of the covalent radii's sum that no third atom bridges at over 80°. Formation energies have the Fermi level at the method's own valence edge, and exchange atoms with trigonal Te and tetragonal In. They leave out what the glass itself gained, where undoing the defect shows a gain. If the Te held all the change, its formal valence would be the charge plus 3. An atom's spin or share is that in its Voronoi cell.", "charges_tried": ["+3", "+2", "+1", "0"], "site": "2 of 6", "place_angstrom": [1.58, 4.73, 0.12], "bonds_of_the_In_that_was_there_in_r2scan": "O at 2.09, O at 2.12, O at 2.19, O at 2.22, O at 2.26, O at 2.46 Å", "the_host_cells_atoms_by_number_of_bonds_in_r2scan": {"Ga": {"4": 6, "5": 8, "6": 1}, "In": {"5": 10, "6": 5}, "O": {"3": 24, "4": 36}, "Zn": {"4": 9, "5": 6}}, "structure_before_relaxing_made_from_the_r2scan_host": {"lattice_angstrom": [[10.762, 0.066, 0.097], [0.063, 10.805, 0.177], [0.095, 0.18, 10.939]], "positions_angstrom": {"Ga1": [2.59, 1.94, 9.95], "Ga2": [9.46, 5.18, 1.3], "Ga3": [8.39, 5.13, 3.94], "Ga4": [1.26, 4.55, 8.1], "Ga5": [6.29, 9.72, 11.12], "Ga6": [4.01, 0.73, 1.12], "Ga7": [6.74, 2.55, 2.58], "Ga8": [10.68, 6.8, 5.81], "Ga9": [8.2, 8.57, 4.91], "Ga10": [0.87, 7.82, 10.65], "Ga11": [3.27, 10.95, 4.59], "Ga12": [10.82, 9.31, 8.26], "Ga13": [5.03, 8.96, 6.16], "Ga14": [10.84, 10.17, 5.41], "Ga15": [7.65, 3.0, 7.92], "In16": [9.28, 6.02, 9.02], "In17": [0.11, 2.49, 3.29], "In18": [4.53, 4.32, 8.61], "In19": [3.79, 6.86, 1.08], "In20": [5.02, 1.25, 7.4], "In21": [2.47, 7.81, 7.76], "In22": [6.45, 4.66, 0.59], "In23": [7.12, 6.26, 6.6], "In24": [5.58, 7.35, 9.18], "In25": [9.94, 1.98, 0.24], "In26": [10.5, 1.49, 8.12], "In27": [7.66, 9.73, 8.04], "In28": [9.11, 10.71, 2.88], "In29": [1.54, -0.77, 1.87], "O30": [0.79, 1.58, 9.8], "O31": [6.65, 2.2, 6.33], "O32": [8.01, 4.81, 7.81], "O33": [10.56, 5.55, 7.14], "O34": [3.7, 5.92, 4.23], "O35": [1.93, 3.27, 3.97], "O36": [2.5, 5.78, 7.56], "O37": [8.74, 2.41, 9.47], "O38": [5.19, 3.3, 3.35], "O39": [0.21, 6.23, 1.0], "O40": [3.24, 0.99, 2.78], "O41": [0.17, 4.73, 9.59], "O42": [0.91, 6.65, 4.17], "O43": [9.47, 10.35, 9.03], "O44": [1.7, 10.01, 4.28], "O45": [2.45, 6.85, 10.43], "O46": [6.78, 5.02, 4.88], "O47": [5.78, 6.3, 1.88], "O48": [5.98, 2.78, 8.81], "O49": [10.55, 3.63, 1.44], "O50": [3.52, 1.16, 5.84], "O51": [9.92, 0.97, 4.46], "O52": [4.34, 8.73, 8.19], "O53": [4.11, 3.74, 6.53], "O54": [4.89, 8.53, 10.82], "O55": [5.25, 6.01, 7.52], "O56": [10.02, 9.07, 4.0], "O57": [6.51, 7.97, 5.59], "O58": [0.98, 3.03, 7.03], "O59": [4.65, 9.75, 4.46], "O60": [8.87, 6.41, 2.65], "O61": [7.66, 8.47, 0.38], "O62": [3.41, 2.37, 0.53], "O63": [7.3, 1.08, 3.52], "O64": [8.87, 6.82, 5.34], "O65": [8.54, 0.46, 0.73], "O66": [9.07, 2.29, 6.86], "O67": [7.85, 4.05, 2.41], "O68": [2.81, 10.54, 0.41], "O69": [7.53, 7.61, 8.38], "O70": [5.66, 10.69, 1.51], "O71": [9.84, 4.11, 4.41], "O72": [6.04, 10.35, 6.89], "O73": [6.3, 2.59, 0.79], "O74": [10.92, 0.94, 1.97], "O75": [0.5, 8.24, 6.59], "O76": [1.64, 9.1, 9.21], "O77": [10.29, 7.79, 9.43], "O78": [2.63, 3.78, 9.35], "O79": [3.59, 0.92, 8.82], "O80": [8.37, 5.52, 10.86], "O81": [0.57, 10.71, 7.01], "O82": [2.87, 4.91, 1.76], "O83": [3.44, 7.96, 5.93], "O84": [5.09, 5.59, 10.27], "O85": [6.61, 10.75, 9.64], "O86": [8.71, 9.92, 6.14], "O87": [10.83, 8.96, 1.07], "O88": [7.55, 9.1, 3.23], "O89": [2.63, 8.15, 2.28], "Zn90": [9.31, 9.74, 10.92], "Zn91": [3.38, 3.04, 2.48], "Zn92": [2.5, 2.79, 5.85], "Zn93": [7.36, 7.53, 2.01], "Zn94": [2.01, 5.19, 3.55], "Zn95": [7.1, 1.61, 10.35], "Zn96": [2.75, 7.88, 4.16], "Zn97": [6.07, 10.35, 3.41], "Zn98": [5.56, 3.35, 5.28], "Zn99": [5.35, 5.39, 3.52], "Zn100": [10.04, 3.86, 6.28], "Zn101": [10.63, 7.55, 2.73], "Zn102": [8.13, 1.13, 5.47], "Zn103": [3.49, 9.87, 9.66], "Zn104": [3.84, 5.79, 6.11], "Te105": [1.58, 4.73, 0.12]}}, "gap_in_hse06_ev": 2.61, "gap_in_r2scan_ev": 1.39, "levels": [{"charges": "+3/+2", "above_valence_edge_in_hse06_ev": 1.36, "below_conduction_edge_in_hse06_ev": 1.25, "above_valence_edge_in_r2scan_ev": 0.34}, {"charges": "+2/+1", "above_valence_edge_in_hse06_ev": 0.72, "below_conduction_edge_in_hse06_ev": 1.9, "above_valence_edge_in_r2scan_ev": -0.01}, {"charges": "+1/0", "above_valence_edge_in_hse06_ev": null, "below_conduction_edge_in_hse06_ev": null, "notes_on_hse06": ["Here there is no value, as a carrier is spread over the cell at charge 0."]}, {"charges": "+3/+1", "above_valence_edge_in_hse06_ev": 1.04, "below_conduction_edge_in_hse06_ev": 1.57, "above_valence_edge_in_r2scan_ev": 0.17}], "vertical_levels": [{"from_charge": "+2", "to_charge": "+3", "above_valence_edge_in_hse06_ev": -0.33, "below_conduction_edge_in_hse06_ev": 2.94, "notes_on_hse06": ["Here it lies within the valence band."]}, {"from_charge": "+2", "to_charge": "+1", "above_valence_edge_in_hse06_ev": 1.88, "below_conduction_edge_in_hse06_ev": 0.73}, {"from_charge": "+1", "to_charge": "+2", "above_valence_edge_in_hse06_ev": -0.31, "below_conduction_edge_in_hse06_ev": 2.93, "notes_on_hse06": ["Here it lies within the valence band."]}], "u_by_charge_in_hse06_ev": {"+2": -0.65}, "states_in_hse06": [{"charge": "+3", "unpaired_electrons": 0, "lowest_of_the_charges_tried_at_fermi_levels": "below 1.04 eV", "formation_energy_in_r2scan_ev": 0.24, "correction_included_in_hse06_ev": 1.28, "bonds_of_the_added_Te": "O at 1.89, O at 1.92, O at 1.94, O at 1.94, O at 1.98, O at 2.00 Å", "other_minima": [{"uncorrected_energy_over_this_in_hse06_ev": 1.45, "unpaired_electrons": 2, "carriers": "some trapped elsewhere in the film"}], "unpaired_electrons_tried_in_either_method": [0, 2], "starts": {"HSE06": 2, "r²SCAN": 15}, "largest_force_ev_per_angstrom": 0.033, "relaxed_positions_of_atoms_that_moved_over_0.15_angstrom": {"Ga1": [2.6, 1.91, 10.14], "Ga2": [9.24, 5.02, 1.32], "Ga3": [8.53, 5.12, 4.01], "Ga4": [1.21, 4.71, 8.04], "Ga7": [6.86, 2.6, 2.65], "Ga15": [7.62, 3.09, 8.08], "In16": [9.13, 6.21, 9.05], "In17": [0.06, 2.47, 3.46], "In18": [4.35, 4.49, 8.54], "In19": [3.9, 6.88, 0.98], "In20": [4.92, 1.07, 7.34], "In21": [2.46, 7.87, 7.56], "In22": [6.27, 4.42, 0.04], "In24": [5.52, 7.45, 9.02], "In25": [10.0, 1.83, 0.26], "O31": [6.51, 2.25, 6.66], "O32": [8.21, 4.84, 7.7], "O33": [10.64, 5.71, 7.17], "O34": [3.68, 5.79, 4.07], "O36": [2.64, 5.8, 7.71], "O39": [0.08, 6.1, 0.93], "O41": [0.2, 5.02, 9.59], "O45": [2.26, 6.68, 10.53], "O47": [5.77, 6.15, 1.76], "O48": [6.08, 3.46, 9.15], "O49": [10.78, 3.68, 1.12], "O52": [4.27, 8.83, 8.02], "O54": [4.79, 8.62, 10.65], "O62": [3.61, 2.35, 0.59], "O67": [8.35, 3.78, 2.55], "O71": [10.05, 4.23, 4.55], "O73": [6.48, 2.57, 0.89], "O77": [10.2, 7.91, 9.51], "O78": [2.44, 3.95, 9.77], "O79": [3.63, 1.06, 8.89], "O80": [8.27, 5.42, 10.81], "O82": [2.52, 4.8, 1.6], "O83": [3.49, 7.83, 5.78], "O84": [4.87, 5.81, 10.21], "O89": [2.74, 8.16, 2.14], "Zn95": [7.24, 1.49, 10.51], "Zn96": [2.81, 7.79, 4.0], "Zn100": [9.88, 3.99, 6.46], "Te105": [1.32, 4.84, 0.14]}}, {"charge": "+2", "unpaired_electrons": 1, "carriers": "on or beside the defect", "formation_energy_in_r2scan_ev": 0.58, "correction_included_in_hse06_ev": 0.59, "bonds_of_the_added_Te": "O at 1.93, O at 1.95, O at 1.97, O at 2.00, O at 2.31, O at 2.38 Å", "atoms_with_most_spin": [{"atom": "Te105", "spin": 0.24}, {"atom": "O82", "spin": 0.24, "from_the_added_atom_angstrom": 2.0, "bonds": "Te at 2.00, Zn at 2.06, Zn at 2.24, In at 2.37 Å"}, {"atom": "O78", "spin": 0.15, "from_the_added_atom_angstrom": 2.4, "bonds": "Ga at 1.95, Ga at 2.02, In at 2.10, Te at 2.38 Å"}, {"atom": "O49", "spin": 0.12, "from_the_added_atom_angstrom": 2.3, "bonds": "Ga at 1.94, In at 2.15, Te at 2.31, In at 2.32 Å"}], "unpaired_electrons_tried_in_either_method": [1], "starts": {"HSE06": 1, "r²SCAN": 18}, "largest_force_ev_per_angstrom": 0.029, "relaxed_positions_of_atoms_that_moved_over_0.15_angstrom": {"Ga2": [9.21, 4.99, 1.37], "Ga15": [7.63, 3.05, 8.07], "In18": [4.4, 4.44, 8.51], "In20": [4.91, 1.07, 7.32], "In21": [2.46, 7.88, 7.57], "In22": [6.3, 4.39, 0.06], "In25": [10.01, 1.81, 0.28], "O31": [6.51, 2.23, 6.64], "O32": [8.2, 4.81, 7.7], "O33": [10.64, 5.65, 7.21], "O39": [0.11, 6.01, 0.95], "O41": [0.24, 4.89, 9.61], "O45": [2.27, 6.62, 10.54], "O47": [5.78, 6.17, 1.79], "O48": [6.12, 3.41, 9.16], "O52": [4.29, 8.8, 8.06], "O54": [4.79, 8.58, 10.7], "O67": [8.09, 3.92, 2.57], "O71": [9.96, 4.19, 4.52], "O73": [6.42, 2.53, 0.88], "O80": [8.28, 5.4, 10.81], "O82": [2.67, 4.92, 1.73], "O83": [3.49, 7.89, 5.79], "O84": [4.9, 5.77, 10.23], "O87": [10.83, 8.83, 1.15], "Zn90": [9.25, 9.6, 10.92], "Zn95": [7.24, 1.48, 10.5], "Zn96": [2.8, 7.81, 4.03], "Zn100": [9.91, 3.95, 6.43], "Te105": [1.38, 4.77, 0.21]}}, {"charge": "+1", "unpaired_electrons": 0, "carriers": "on or beside the defect", "lowest_of_the_charges_tried_at_fermi_levels": "above 1.04 eV", "formation_energy_in_r2scan_ev": 0.57, "correction_included_in_hse06_ev": 0.19, "bonds_of_the_added_Te": "O at 1.95, O at 1.95, O at 2.03, O at 2.11 Å", "unpaired_electrons_tried_in_either_method": [0, 2], "starts": {"HSE06": 1, "r²SCAN": 27}, "largest_force_ev_per_angstrom": 0.018, "relaxed_positions_of_atoms_that_moved_over_0.15_angstrom": {"Ga1": [2.61, 2.16, 9.81], "Ga2": [9.31, 5.04, 1.43], "Ga3": [8.43, 5.23, 4.05], "Ga13": [5.13, 8.99, 5.86], "In18": [4.69, 4.3, 8.55], "In21": [2.45, 7.93, 7.61], "O32": [7.81, 4.81, 7.94], "O33": [10.38, 5.49, 7.2], "O36": [2.21, 5.96, 7.18], "O39": [0.21, 5.96, 1.0], "O41": [0.3, 4.95, 9.57], "O45": [2.33, 6.64, 10.54], "O49": [10.32, 3.47, 1.51], "O52": [4.15, 8.73, 8.41], "O57": [6.54, 7.9, 5.44], "O59": [4.73, 9.85, 4.26], "O67": [7.8, 4.2, 2.49], "O70": [5.65, 10.79, 1.37], "O72": [5.94, 10.2, 6.94], "O76": [1.53, 8.98, 9.26], "O77": [10.14, 7.78, 9.48], "O78": [2.72, 3.91, 9.1], "O83": [3.49, 8.17, 5.87], "O87": [10.78, 8.79, 1.13], "Zn97": [6.16, 10.45, 3.22], "Zn103": [3.31, 9.93, 9.68]}}, {"charge": "0", "unpaired_electrons": 1, "carriers": "some spread over the cell", "bonds_of_the_added_Te": "O at 1.94, O at 1.95, O at 2.03, O at 2.11 Å", "atoms_with_most_spin": [{"atom": "In17", "spin": 0.02, "from_the_added_atom_angstrom": 4.1, "bonds": "O at 2.09, O at 2.12, O at 2.15, O at 2.18, O at 2.18 Å"}], "unpaired_electrons_tried_in_either_method": [1], "starts": {"HSE06": 2, "r²SCAN": 18}, "largest_force_ev_per_angstrom": 0.015, "relaxed_positions_of_atoms_that_moved_over_0.15_angstrom": {"Ga1": [2.61, 2.15, 9.81], "Ga2": [9.31, 5.04, 1.42], "Ga3": [8.43, 5.23, 4.04], "Ga13": [5.13, 8.98, 5.86], "In18": [4.7, 4.3, 8.54], "In21": [2.45, 7.93, 7.61], "O30": [0.82, 1.73, 9.75], "O32": [7.8, 4.8, 7.93], "O33": [10.38, 5.48, 7.19], "O36": [2.21, 5.95, 7.18], "O39": [0.21, 5.97, 0.98], "O41": [0.3, 4.95, 9.56], "O45": [2.33, 6.64, 10.53], "O49": [10.34, 3.48, 1.5], "O52": [4.15, 8.73, 8.4], "O57": [6.54, 7.9, 5.44], "O59": [4.73, 9.84, 4.26], "O67": [7.82, 4.19, 2.49], "O70": [5.65, 10.79, 1.37], "O72": [5.95, 10.2, 6.92], "O76": [1.54, 8.98, 9.26], "O77": [10.14, 7.77, 9.46], "O78": [2.72, 3.89, 9.08], "O83": [3.49, 8.16, 5.86], "O87": [10.77, 8.79, 1.12], "O89": [2.5, 8.08, 2.29], "Zn97": [6.16, 10.45, 3.22], "Zn103": [3.32, 9.92, 9.68]}}]}